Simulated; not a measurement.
{"formula": "Cs2Rb2CdSb2", "space_group": "R-3m", "property": "effective masses", "method": {"name": "r²SCAN+rVV10 without spin–orbit coupling or phonons, as the bare bands' conductivity masses, averaged over each edge's carriers at 300 K", "program": "The DFT code and BoltzTraP2 26.3.1", "known_error": "In our tests against HSE06 with spin–orbit coupling, r²SCAN's mean masses were 8% off for the electrons of 12 semiconductors and 13% off for the holes of nine, which were mostly too light."}, "notes": ["A carrier's mass is the harmonic mean over directions.", "The distance to the next band is the least at one k-point, among the states within 0.1 eV of the edge.", "Spin–orbit coupling on its heavy atoms can change the masses markedly.", "Coordinates of k are in the reciprocal axes of the conventional cell.", "The remaining notes are on the crystal's structure and ground state.", "Without spin–orbit coupling, a narrow gap in r²SCAN+rVV10 of a compound of Sb, Te, Hg or Tl can be too wide as well as too narrow."], "values": {"electron_mass_mₑ": 0.28, "electron_density_of_states_mass_mₑ": 0.28, "effective_density_of_conduction_states_at_300_K_per_cm3": 3.6e+18, "conduction_bottom_at": "Γ", "distance_to_the_next_conduction_band_eV": 1.2, "hole_mass_mₑ": 1.6, "hole_masses_by_direction_mₑ": {"in the ab plane": 1.7, "along c": 1.4}, "hole_density_of_states_mass_mₑ": 3.3, "effective_density_of_valence_states_at_300_K_per_cm3": 1.5e+20, "valence_top_at": "zone-boundary point k = (0.5, 0, 0.5)", "distance_to_the_next_valence_band_eV": 0.26}, "structure": {"cell": {"a": 6.315, "c": 31.448}, "sites": [["Cs", "6c", 0, 0, 0.206], ["Rb", "6c", 0, 0, 0.381], ["Cd", "3a", 0, 0, 0], ["Sb", "6c", 0, 0, 0.0842]], "relaxed_in": "r²SCAN+rVV10", "starting_structure": "a calculated one from the Open Quantum Materials Database"}, "ground_state": {"method": "r²SCAN+rVV10", "program": "dft", "energy_above_hull_meV_per_atom": 7, "magnetic_order": "none"}, "run_times": {"this_property": ["r²SCAN+rVV10 single point with band energies, 2 runs (7 atoms, 64 k-points): 11 s (bands at 22 k-points) and 12 s (bands at 28 k-points) on 4 vCPUs (AMD EPYC).", "r²SCAN+rVV10 single point with band energies, 4 runs (7 atoms, 64 k-points): from 6 s (bands at 83 k-points) to 23 s (bands at 320 k-points) on 16 vCPUs, summing to 65 s.", "BoltzTraP2, band interpolation and Boltzmann transport (7 atoms, 3 bands, 270 irreducible k-points): 12 s on 4 vCPUs (AMD EPYC).", "Together these used 20 vCPU-minutes."]}}